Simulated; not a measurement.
{"formula": "C6H12CaO12S2", "space_group": "P-1", "property": "Bader charges", "method": {"name": "r²SCAN+rVV10, with Bader's analysis of the density", "program": "our DFT code", "known_error": "In our tests on over 100 crystals, our DFT code's and VASP's mean charges of an element differed by 0.01 e in the median, and by about 0.3 e at most, in perchlorates, where our DFT code's match a calculation with all the electrons."}, "notes": ["Sites are numbered by element in the order of the structure's list, and are given only where an element's atoms differ by 0.05 e or more.", "A Bader charge is not an oxidation state: in a salt it's usually smaller, and in an alloy it also counts how the atoms share the space.", "Our own script averages the atoms' charges, and gives any maximum of the density on a bond between two like atoms of a non-metal or metalloid to those atoms.", "The remaining notes are on the crystal's structure and ground state.", "The gap in r²SCAN+rVV10 is typically 20 to 30% too narrow, by our tests."], "caution": "The crystal's structure or ground state is in some doubt; see the notes after the results.", "values": {"mean_charges_e": {"Ca": 1.68, "H": 0.55, "C": 0.16, "O": -1.33, "S": 3.4}, "charges_of_unlike_sites_e": {"H1": 0.64, "H2": 0.61, "H3": 0.64, "H4": 0.63, "H5": 0.64, "H6": 0.66, "H7": 0.61, "H8": 0.1, "H9": 0.63, "H10": 0.13, "H11": 0.63, "H12": 0.67, "C1": 0.63, "C2": -0.16, "C3": 0.03, "C4": 0.02, "C5": 0.61, "C6": -0.18, "O1": -1.29, "O2": -1.42, "O3": -1.22, "O4": -1.25, "O5": -1.22, "O6": -1.41, "O7": -1.43, "O8": -1.24, "O9": -1.43, "O10": -1.43, "O11": -1.26, "O12": -1.41}, "mean_basin_volumes_Å3": {"Ca": 11.8, "H": 2.5, "C": 10.4, "O": 16.9, "S": 5.0}}, "structure": {"cell": {"a": 8.168, "b": 8.585, "c": 10.957, "alpha": 84.34, "beta": 62.83, "gamma": 87.56}, "sites": [["Ca", "2i", 0.2397, -0.0282, -0.01], ["H", "2i", 0.0872, 0.2673, 0.928], ["H", "2i", 0.0694, 0.5408, 0.3822], ["H", "2i", 0.0975, 0.1604, 0.8178], ["H", "2i", 0.1468, 0.5375, -0.12], ["H", "2i", 0.0657, 0.5305, 0.661], ["H", "2i", 0.1287, 0.2843, 0.6158], ["H", "2i", 0.3141, 0.4347, 0.8581], ["H", "2i", 0.2807, 0.2682, 0.3772], ["H", "2i", 0.2434, 0.4095, 0.0818], ["H", "2i", 0.2713, 0.694, 0.4874], ["H", "2i", 0.3355, 0.4647, 0.1695], ["H", "2i", 0.3655, 0.2095, 0.1521], ["C", "2i", 0.2148, 0.0812, 0.5376], ["C", "2i", 0.215, 0.918, 0.5688], ["C", "2i", 0.2747, 0.1425, 0.4013], ["C", "2i", 0.2717, 0.8194, 0.4643], ["C", "2i", 0.335, 0.0432, 0.2962], ["C", "2i", 0.329, 0.8805, 0.3293], ["O", "2i", -0.0534, 0.8376, 0.0828], ["O", "2i", 0.047, 0.1011, 0.1825], ["O", "2i", 0.0571, 0.4557, 0.6022], ["O", "2i", 0.1608, 0.1747, 0.64], ["O", "2i", 0.1868, 0.4501, 0.9238], ["O", "2i", 0.1405, 0.6671, 0.737], ["O", "2i", 0.2667, 0.8875, 0.7875], ["O", "2i", 0.2848, 0.3751, 0.1502], ["O", "2i", 0.412, 0.196, 0.9014], ["O", "2i", 0.2749, 0.7735, 0.1356], ["O", "2i", 0.4062, 0.097, 0.1619], ["O", "2i", 0.3968, 0.596, 0.2603], ["S", "2i", 0.138, 0.8372, 0.7396], ["S", "2i", 0.4006, 0.7555, 0.198]], "relaxed_in": "r²SCAN+rVV10", "starting_structure": "a measured one from the Crystallography Open Database"}, "ground_state": {"method": "r²SCAN+rVV10", "program": "our DFT code", "energy_above_hull_meV_per_atom": 119, "magnetic_order": "none"}, "notes_on_the_results": {"notes": ["The basins leave out 7% of the cell, where the density is under 0.001 electrons per bohr³.", "The remaining notes are on the crystal's structure and ground state.", "The crystal's relaxation moved far from the starting structure.", "Started from a learned potential's guess instead, DFT relaxes the crystal into another form, with space group P-1 and 10.09 Å³ per atom, which is 4 meV per atom lower."]}, "run_times": {"this_property": ["Our DFT code, r²SCAN+rVV10 single point with Bader charges (66 atoms, 72 k-points): 69 s on 16 vCPUs (AMD EPYC)."]}}